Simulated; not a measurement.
{"material": "PtAg3", "space_group": "Pm-3m (221)", "method": "Plane-wave PAW DFT in our DFT code, on a perfect, fully ordered crystal, which may really be disordered, or stable only at another pressure or temperature. The main method, r²SCAN, relaxed it at 0 K within its space group, and searched its primitive cell for a lower electronic or magnetic state. Its Fermi surface is in r²SCAN, PBEsol, LAK (the meta-GGA of Lebeda, Aschebrock and Kümmel), HSE06 and r²SCAN with spin–orbit coupling, all from that structure and any moments, with no further search. Spin–orbit coupling is left out unless it's named. The interpolated bands were cut into sheets at a row of energies, for a thermal mean at 295 K, and Chambers's formula was summed over the electrons' semiclassical orbits on them, without magnetic breakdown. Except in any section on phonons, the scattering isn't calculated. Every state is assumed to have either the same mean free path λ or the same relaxation time, whose size then cancels from the weak-field Hall coefficient.", "definitions": "The Hall tensor R is that of E = (R B) × J, and is negative for electrons. Its mean is a third of its trace. The Hall density is 1/|eR|, from that mean, and counts the carriers only for a single round pocket. ρλ is the resistivity times an equal path, and its mean is that of the mean conductivity. The Hall mobility is the size of the mean R over the mean resistivity, so in an anisotropic metal it mixes directions. It's left out where the anisotropy is extreme, or puts it above the mobility for every choice of axes. The ballistic conductance is per area of the named plane. x lies along a, y in the plane of a and b, and z at right angles to both.", "tests": "Our tests, as shares of a Hall tensor's largest component (or of 0.5e-10 m³/C, if that is more), for assumed scattering: in the main method, finer meshes and sheets moved about 4,000 metals' tensors at 0 K by a median 0.3%, about one in 100 by over 10%, and the worst by 56%. Our own sum over the triangles stands in for the orbits where the usual sheets failed, where ρλ differs over tenfold between directions, or where the tensors at 0 and 295 K lie very far apart. In PBEsol, VASP with BoltzTraP2 repeated 131 cells of up to 8 atoms within a median 2.5% for equal paths and 5% for equal times, though a tenth were over about 20% off, and the worst 73%. The finer settings moved the mean transverse magnetoresistance at 100 T nm by a median 0.3% of itself and up to 20%, where it's over 0.001%. HSE06's k-mesh is twice as coarse as the others', and neither it nor the phonons' meshes were tested.", "lab_check": "Our Hall coefficients missed their lab check, which was fixed beforehand for equal paths. In 15 nonmagnetic compounds at room temperature, two of them silicides and none an aluminide, the main method's differed from the measured ones by a median 59%, with one sign wrong, and 5 of 14 elements' signs were wrong too. For equal times the compounds' differed by 57%, with no sign wrong. With the phonons' own scattering they differed by 39%, with no sign wrong, in the 14 that gave a value. Most of the measurements are of films or were read off figures, and three doubtful ones were left out. Other studies of three of our worst misses, which we looked for only afterwards, differ from those used by up to tenfold and lie nearer to ours, so these figures may overstate our errors up to twofold.", "series": ["Crystals in Pm-3m with 3 Ag and 1 X in the primitive cell: Hall coefficients"], "doubts": ["Some of these results are doubtful; see the notes after them."], "with_the_phonons'_scattering": {"method": "The linearised Boltzmann equation was solved at 295 K, at each functional's own 0 K lattice and without spin–orbit coupling, with harmonic phonons and their couplings from density-functional perturbation theory. It leaves out thermal expansion, anharmonicity, defects and all other scattering. The mean free path is ρλ over the resistivity, averaged over three axes.", "by_method": {"r²SCAN": {"Hall_coefficient_1e-10_m3_C": -0.827, "resistivity_uohm_cm": 2.58, "mean_free_path_nm": 40.7, "Hall_mobility_cm2_V_s": 32.0, "cell_lengths_A": [4.052, 4.052, 4.052]}, "PBEsol": {"Hall_coefficient_1e-10_m3_C": -0.794, "resistivity_uohm_cm": 2.71, "mean_free_path_nm": 35.9, "Hall_mobility_cm2_V_s": 29.0, "cell_lengths_A": [4.009, 4.009, 4.009]}, "RPBE": {"Hall_coefficient_1e-10_m3_C": -0.839, "resistivity_uohm_cm": 3.15, "mean_free_path_nm": 35.5, "Hall_mobility_cm2_V_s": 27.0, "cell_lengths_A": [4.138, 4.138, 4.138]}}, "the_resistivity's_lab_check": "This method missed its lab check. At room temperature the main method differed from the measured phonon-limited resistivities of 10 compounds by a factor of 1.6 on average (7 too low). Studies of one compound can differ by 70%. It differed from 16 less certain values, most of which include defects' resistance, by a factor of 1.9 on average (15 too low)."}, "Hall_coefficient_at_295_K_for_assumed_scattering_1e-10_m3_C": {"r²SCAN": {"equal_mean_free_paths": -0.625, "equal_relaxation_times": -1.07}, "PBEsol": {"equal_mean_free_paths": -0.698, "equal_relaxation_times": -1.1}, "LAK": {"equal_mean_free_paths": -0.595, "equal_relaxation_times": -0.985}, "HSE06": {"equal_mean_free_paths": -0.47, "equal_relaxation_times": -1.05}, "r²SCAN with spin–orbit coupling": {"equal_mean_free_paths": -1.78, "equal_relaxation_times": -1.62}}, "its_mean_for_equal_paths": {"sign": "All 5 methods with a value have it negative, though they share that assumption.", "range_across_methods_1e-10_m3_C": 1.31, "as_percent_of_their_mean_size": 160.0}, "from_that_mean": {"r²SCAN": {"sign": "as of electrons", "Hall_density_1e22_per_cm3": 9.99, "Hall_density_per_atom": 1.66, "Hall_mobility_for_each_nm_of_path_cm2_V_s": 0.595}, "PBEsol": {"sign": "as of electrons", "Hall_density_1e22_per_cm3": 8.94, "Hall_density_per_atom": 1.49, "Hall_mobility_for_each_nm_of_path_cm2_V_s": 0.69}, "LAK": {"sign": "as of electrons", "Hall_density_1e22_per_cm3": 10.5, "Hall_density_per_atom": 1.75, "Hall_mobility_for_each_nm_of_path_cm2_V_s": 0.557}, "HSE06": {"sign": "as of electrons", "Hall_density_1e22_per_cm3": 13.3, "Hall_density_per_atom": 2.21, "Hall_mobility_for_each_nm_of_path_cm2_V_s": 0.444}, "r²SCAN with spin–orbit coupling": {"sign": "as of electrons", "Hall_density_1e22_per_cm3": 3.5, "Hall_density_per_atom": 0.583, "Hall_mobility_for_each_nm_of_path_cm2_V_s": 1.6}}, "by_band_in_r²SCAN_for_equal_paths": {"about": "The bands near the Fermi level, upwards in energy, but for those with next to no part. Two that a screw axis sticks together on a face of the zone count as one.", "bands": [{"percent_of_the_conductivity": 5.6, "part_of_the_mean_Hall_coefficient_1e-10_m3_C": 0.965}, {"percent_of_the_conductivity": 94.4, "part_of_the_mean_Hall_coefficient_1e-10_m3_C": -1.59}]}, "magnetoresistance": {"about": "The rise of the resistivity in a field, in % and to no finer than 0.001, for equal paths. It depends only on the field times the path. A mean is over fields and currents along x, y and z. These values have no lab check.", "transverse_mean": {"r²SCAN": {"100 T nm": 1.6, "1000 T nm": 23.0}, "PBEsol": {"100 T nm": 1.8, "1000 T nm": 22.0}, "LAK": {"100 T nm": 1.4, "1000 T nm": 23.0}, "HSE06": {"100 T nm": 1.6, "1000 T nm": 24.0}, "r²SCAN with spin–orbit coupling": {"100 T nm": 0.98, "1000 T nm": 18.0}}, "longitudinal_mean": {"r²SCAN": {"100 T nm": 0.17, "1000 T nm": 2.7}, "PBEsol": {"100 T nm": 0.15, "1000 T nm": 2.5}, "LAK": {"100 T nm": 0.19, "1000 T nm": 2.9}, "HSE06": {"100 T nm": 0.2, "1000 T nm": 3.1}, "r²SCAN with spin–orbit coupling": {"100 T nm": 0.17, "1000 T nm": 4.0}}}, "Fermi_surface": {"r²SCAN": {"rho_lambda_1e-16_ohm_m2": 10.5, "mean_speed_1e5_m_s": 10.9, "ballistic_conductance_1e15_S_m2": {"(001)": 0.7, "(110)": 0.737, "(111)": 0.72}}, "PBEsol": {"rho_lambda_1e-16_ohm_m2": 10.1, "mean_speed_1e5_m_s": 9.86, "ballistic_conductance_1e15_S_m2": {"(001)": 0.714, "(110)": 0.766, "(111)": 0.751}}, "LAK": {"rho_lambda_1e-16_ohm_m2": 10.7, "mean_speed_1e5_m_s": 11.5, "ballistic_conductance_1e15_S_m2": {"(001)": 0.691, "(110)": 0.724, "(111)": 0.708}}, "HSE06": {"rho_lambda_1e-16_ohm_m2": 10.6, "mean_speed_1e5_m_s": 12.7, "ballistic_conductance_1e15_S_m2": {"(001)": 0.692, "(110)": 0.73, "(111)": 0.718}}, "r²SCAN with spin–orbit coupling": {"rho_lambda_1e-16_ohm_m2": 11.2, "mean_speed_1e5_m_s": 10.2, "ballistic_conductance_1e15_S_m2": {"(001)": 0.655, "(110)": 0.693, "(111)": 0.686}}}, "at_0_K": {"Hall_coefficient_1e-10_m3_C": {"r²SCAN": {"equal_mean_free_paths": -0.538, "equal_relaxation_times": -1.07}}, "largest_change_of_a_component_with_finer_meshes_and_sheets_in_r²SCAN": {"equal_mean_free_paths": {"1e-10_m3_C": 0.0, "percent_of_the_largest_component": 0.1}, "equal_relaxation_times": {"1e-10_m3_C": 0.001, "percent_of_the_largest_component": 0.1}}}, "copper_calculated_likewise": {"Hall_coefficient_at_295_K_1e-10_m3_C": {"with_the_phonons'_scattering": {"r²SCAN": -0.399, "PBEsol": -0.389, "RPBE": -0.477}, "equal_mean_free_paths": {"r²SCAN": -0.357, "PBEsol": -0.358, "LAK": -0.35, "HSE06": -0.375}, "equal_relaxation_times": {"r²SCAN": -0.452, "PBEsol": -0.453, "LAK": -0.444, "HSE06": -0.472}}, "transverse_magnetoresistance_at_100_T_nm_percent": {"r²SCAN": 0.027, "PBEsol": 0.027, "LAK": 0.027, "HSE06": 0.028}}, "structure_in_r²SCAN": {"conventional_cell": {"lengths_A": [4.0523, 4.0523, 4.0523], "angles_deg": [90.0, 90.0, 90.0]}, "primitive_vectors_A": [[4.0523, 0.0, 0.0], [0.0, 4.0523, 0.0], [0.0, 0.0, 4.0523]], "fractional_sites": [["Pt", 0.0, 0.0, 0.0], ["Ag", 0.0, 0.5, 0.5], ["Ag", 0.5, 0.0, 0.5], ["Ag", 0.5, 0.5, 0.0]]}, "notes_on_the_results": {"doubts": ["In r²SCAN its bands' parts of the mean Hall coefficient for equal paths nearly cancel, so unequal scattering could change even its sign."]}, "run_times": ["r²SCAN relaxation of the crystal, with a search for lower electronic states, in our DFT code (4 atoms): 51 s on 32 vCPUs (Intel Xeon).", "r²SCAN Fermi sheets at 295 K, with their orbits in a magnetic field, in our DFT code (4 atoms): 102 s on 16 vCPUs (AMD EPYC).", "r²SCAN Fermi sheets at 0 K, with their orbits in a magnetic field, in our DFT code, 2 runs (4 atoms): 13 to 16 s each on 16 vCPUs (AMD EPYC, AMD EPYC 9755).", "PBEsol Fermi sheets at 295 K, with their orbits in a magnetic field, in our DFT code (4 atoms): 128 s on 16 vCPUs (AMD EPYC 9R45).", "LAK Fermi sheets at 295 K, with their orbits in a magnetic field, in our DFT code (4 atoms): 44 s on 16 vCPUs (AMD EPYC).", "HSE06 Fermi sheets at 295 K, with their orbits in a magnetic field, in our DFT code (4 atoms): 55 s on 16 vCPUs (AMD EPYC).", "r²SCAN with spin–orbit coupling Fermi sheets at 295 K, with their orbits in a magnetic field, in our DFT code (4 atoms): 86 s on 16 vCPUs (AMD EPYC).", "r²SCAN phonons and their Hall coefficient, in our DFT code (4 atoms): 1,129 s on 32 vCPUs (AMD EPYC 9755).", "PBEsol relaxation of the crystal, with a search for lower electronic states, in our DFT code (4 atoms): 31 s on 32 vCPUs (AMD EPYC).", "PBEsol phonons and their Hall coefficient, in our DFT code (4 atoms): 827 s on 32 vCPUs (Intel Xeon).", "RPBE relaxation of the crystal, with a search for lower electronic states, in our DFT code (4 atoms): 21 s on 32 vCPUs (Intel Xeon).", "RPBE phonons and their Hall coefficient, in our DFT code (4 atoms): 443 s on 32 vCPUs (Intel Xeon)."]}